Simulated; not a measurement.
{"formula": "HgPbP14", "space_group": "Pnma", "property": "point defect", "of": {"defect": "Se on P's site", "site": ["P", "8d", 0.1387, 0.0484, 0.1357]}, "method": {"name": "r²SCAN supercell at one k-point, searched from several starting structures in PBEsol, corrected for its size, and set against HSE06's band edges", "program": "VASP 6.6.1, with our DFT code for the band edges and the permittivity, and pydefect 0.10.1 for the correction"}, "notes": ["Only the nearest neighbours are listed, so longer bonds may be left out."], "caution": "The crystal's structure or ground state is in some doubt; see the notes after the results.", "structure": {"cell": {"a": 13.229, "b": 9.874, "c": 11.041}, "sites": [["Hg", "4c", 0.1851, 0.25, -0.0004], ["Pb", "4c", 0.3256, 0.25, 0.5917], ["P", "4c", 0.0279, 0.25, 0.8395], ["P", "4c", 0.0887, 0.25, 0.3936], ["P", "4c", 0.3276, 0.25, 0.8464], ["P", "4c", 0.4502, 0.25, 0.2233], ["P", "8d", 0.0249, 0.5766, 0.8472], ["P", "8d", 0.0799, 0.5784, 0.4107], ["P", "8d", 0.0598, 0.0831, 0.7128], ["P", "8d", 0.1387, 0.0484, 0.1357], ["P", "8d", 0.1788, 0.0771, 0.326]], "relaxed_in": "r²SCAN", "starting_structure": "a measured one from the Crystallography Open Database"}, "values": {"host_band_gap_eV": 2.04, "stable_charges": [1, -1], "further_charges_may_be_stable": true, "transition_levels": [{"charges": "+1/-1", "above_valence_band_eV": 1.48, "below_conduction_band_eV": 0.56}], "formation_energy_with_fermi_level_at_valence_band_top_eV": {"+1": -0.26, "0": 1.23, "-1": 2.69}, "formation_energy_with_fermi_level_in_mid_gap_eV": 0.76, "growth_for_these_energies": {"favours_the_defect": "most", "chemical_potentials_from_elements_at_0_K_eV": {"Se": -0.46, "P": 0.0}, "in_equilibrium_with": ["elemental P", "solid HgSe from the Materials Project", "solid PbSe from the Materials Project"]}, "capture_of_a_carrier": {"charge_before": -1, "captures": "hole", "zero_phonon_line_eV": 1.46, "relaxation_energy_eV": 0.42, "mean_phonon_energy_meV": 14, "huang_rhys_factor": 30.5, "classical_barrier_to_nonradiative_capture_eV": 0.65, "emission_peak_if_radiative_eV": 1.04, "emission_width_at_300_K_eV": 0.35}}, "ground_state": {"method": "r²SCAN", "program": "our DFT code", "energy_above_hull_meV_per_atom": 0, "magnetic_order": "none"}, "notes_on_the_results": {"notes": ["Charges from +1 to −1 were calculated, in a supercell of 64 atoms whose images lie 9.9 Å apart. There, at one mean-value k-point, away from Γ, VASP relaxed 14 defect structures with PBEsol, and then, with r²SCAN, the best at each charge that the defect held. A relaxation stops, often at its first step in the second functional, once it is predicted to gain under 4 meV more in the first or 8 meV in the second, and that gain is counted. One that runs out of steps may have up to 50 meV left. The size correction (after Kumagai and Oba) uses a static permittivity of 11.0 to 18.9 by axis. Of three sites it is on the one that is lowest at a charge of +1, by 0.67 and 0.70 eV in PBEsol. Its other charges were started only there, and on another site its levels may differ. Of the nine sites that P has, only three were calculated.", "Aligned by the mean electrostatic potential, HSE06's valence-band top lies 0.27 eV below r²SCAN's, and its conduction-band bottom 0.19 eV above r²SCAN's, whose gap is 1.59 eV with the supercell's settings. These values leave out spin–orbit coupling, which narrows the ground state's gap by 0.03 eV. Unless it is said below, a deep level stays put while those edges move, so its depth changes by that edge's shift.", "The level (+1/−1) takes more than one electron at once, but there the charge 0 lies 0.01 eV higher, so near that a negative U isn't shown.", "At a charge of +1, it has 2 P at 2.30 Å, where P had 2 P at 2.19 Å and 1 Hg at 2.57 Å (of which 1 Hg is now 3.01 Å away). At a charge of −1, it has 1 P at 2.31 Å and 1 Hg at 2.71 Å, where P had 2 P at 2.19 Å and 1 Hg at 2.57 Å (of which 1 P is now 3.48 Å away), and lies 1.1 Å off the site.", "At a charge of −1 the defect can capture a hole from the valence-band top, which frees 1.46 eV. The atoms then move, by 12.0 amu^½ Å in mass-weighted distance, and give 0.42 eV to phonons, so the emission peaks at 1.04 eV. Of that relaxation, 0.05 eV is the correction for the cell's size, mostly for the ions' polarisation beyond it. The motion and its forces are only those within the cell. By the forces that set off that motion, the phonons' mean energy is 14 meV, and so the Huang–Rhys factor is 31. That makes the band 0.18 eV wide at half its height in the cold, and 0.35 eV at 300 K. The two states' parabolas cross 0.65 eV up, which is the classical barrier to capture without light. Any error in HSE06's gap passes into these energies. This capture is at the level (0/−1), 1.46 eV above the valence-band top and 0.58 eV below the conduction-band bottom. That isn't among the levels above, since the state at a charge of 0 misses being stable by 0.01 eV where it comes nearest. In that state, with one unpaired electron and 71% of the atoms' spin on one P and one Se, it has 1 P at 2.28 Å and 1 Hg at 2.77 Å, where P had 2 P at 2.19 Å and 1 Hg at 2.57 Å (of which 1 P is now 2.80 Å away). Stiff modes rule the phonons' mean energy, so the Huang–Rhys factor is a lower bound. In our tests in GaN, this method's emission peaks were 0.15 to 0.9 eV too low.", "With the Fermi level less than 0.26 eV above the valence-band top its energy is below zero, so it would form until it had pushed the Fermi level back.", "The remaining notes are on the crystal's structure and ground state.", "The crystal's relaxation moved far from the starting structure.", "Its volume ends 6% larger than in the measured structure from which it began, which is beyond the usual error.", "Spin–orbit coupling narrows the gap in r²SCAN little, if at all. In our tests on such compounds of Pb, Bi or Po, that gap was typically 20 to 30% narrower than HSE06's, which may itself be too wide."], "on_the_method": {"known_error": "Twenty donors' levels were 0.15 eV from measured ones on average, but the seven deeper than 0.1 eV were 0.4 off and the worst 1.4; formation energies were 0.5 eV off for Schottky and Frenkel pairs, nearly all in halides, and a like calculation of neutral oxygen vacancies was 0.8 eV off."}}, "run_times": {"this_property": ["Our DFT code, r²SCAN single point (64 atoms, 8 k-points): 16 s on 16 vCPUs (AMD EPYC).", "Our DFT code, HSE06 single point with band energies (64 atoms, 4 k-points, bands at 2 k-points): 8.0 min on 32 vCPUs (AMD EPYC).", "Our DFT code, r²SCAN single point with band energies (64 atoms, 3×3×3 k-mesh, bands at 4 k-points): 22 s on 16 vCPUs (AMD EPYC).", "Our DFT code, r²SCAN DFPT Γ-point phonons, permittivity and Born charges with their ground state (64 atoms, 18 k-points, further k-points of its own for the field's response): 14 min on 16 vCPUs (AMD EPYC).", "pydefect, finite-size charge corrections, 14 runs: 2 to 3 s each on 4 vCPUs (AMD EPYC), summing to 34 s.", "Its runs, timed or not, include those on the perfect crystal, and any on an element, but not those behind its hull of competing phases."]}}